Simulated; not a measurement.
{"formula": "CrPO4", "space_group": "Cmcm", "property": "magnetic ordering temperature, exchange couplings and magnons", "method": {"name": "r²SCAN+U (U = 1 eV on Cr) fit to collinear orders' energies, with a classical Monte Carlo", "program": "The DFT code and UppASD 6.0.2", "known_error": "On oxides and fluorides with a U it was mostly too low, and came within a quarter of the measured ordering temperature for 7 of 9 in our first test but only 1 of 11 in a second, where it gave 0.1 to 2 times the measured one, and it was far too high for a ferromagnetic iodide."}, "notes": ["These values belong to the calculated collinear order, which may well not be the real one, and another order would have others.", "The couplings are from the energies of collinear orders, with the relaxed crystal held. 15 runs were made, in cells of up to 24 atoms. The k-meshes have 40 to 96 points.", "The model leaves out anisotropy, which can hold a collinear order against a small gain.", "The Curie–Weiss temperature is much rougher than an ordering temperature, and can have the wrong sign where couplings compete.", "A coupling's neighbours are the number of such pairs that an atom of its first site has, on average.", "With the same couplings, quantum spins S would have mean-field and Curie–Weiss temperatures (S + 1)/S times as large as these classical ones.", "With a U the couplings and magnons may still be too strong. Classical spins order too low, which can hide that in the temperature.", "The remaining notes are on the crystal's structure and ground state.", "In our tests on oxides, the gap in r²SCAN with a U missed measured ones by 0.5 eV on average, and was about as often too wide as too narrow.", "r²SCAN+U can choose the wrong magnetic order, or give one to a crystal that really has none."], "caution": "Some of these results are doubtful; see the notes after them.", "structure": {"cell": {"a": 5.174, "b": 7.778, "c": 6.166}, "sites": [["Cr", "4a", 0, 0, 0], ["P", "4c", 0, 0.3498, 0.25], ["O", "8f", 0, 0.2462, 0.0437], ["O", "8g", 0.2462, 0.4699, 0.25]], "relaxed_in": "r²SCAN+U (U = 1 eV on Cr)", "starting_structure": "a calculated one from the Materials Project"}, "values": {"neel_temperature_K": null, "mean_field_temperature_K": null, "curie_weiss_temperature_K": -33, "model_keeps_the_order": false, "magnon_bandwidth_meV": null, "mean_spins_with_what_they_induce_μB": {"Cr": 3.0}, "chief_couplings": [{"pair": "Cr–Cr", "distance_Å": 3.08, "neighbours": 2, "spins": "opposed", "J_meV": -2.31}, {"pair": "Cr–Cr", "distance_Å": 4.67, "neighbours": 4, "spins": "half opposed", "J_meV": -0.08}, {"pair": "Cr–Cr", "distance_Å": 5.17, "neighbours": 2, "spins": "opposed", "J_meV": -0.55}, {"pair": "Cr–Cr", "distance_Å": 5.6, "neighbours": 8, "spins": "half opposed", "J_meV": -0.3}, {"pair": "Cr–Cr", "distance_Å": 6.02, "neighbours": 4, "spins": "parallel", "J_meV": 0.02}, {"pair": "Cr–Cr", "distance_Å": 6.17, "neighbours": 2, "spins": "parallel", "J_meV": -0.05}]}, "measured": ["The measured magnetic order is antiferromagnetic, in a spiral pattern (Attfield et al., Journal of Solid State Chemistry, 1985).", "A real order can be non-collinear, or repeat over a longer distance than any of the few arrangements that are calculated."], "ground_state": {"method": "r²SCAN+U", "program": "dft", "energy_above_hull_meV_per_atom": 0, "magnetic_order": "antiferromagnetic"}, "notes_on_the_results": {"notes": ["They are fitted to E = −Σ J e·e over pairs of unit vectors, so a positive J favours parallel spins. There are 6 couplings, out to 6.2 Å, which take in those of longer bonds. The fit misses the energies by 0.01 meV per spin, where those energies span 7.1 meV per spin.", "All of one atom's couplings add up to: Cr +5.70 meV. In such a sum each counts as positive where it favours this order. In the model, parallel spins lie 7.1 meV per spin above this order, with the structure held.", "Cooled in UppASD, the model ends in a spiral or canted state, 0.22 meV per spin below this order. That gain is 7.2% of the cooled state's energy. In that state the Cr–Cr pairs at 5.60 Å that are parallel in this order have a mean cosine of −0.44, and the Cr–Cr pairs at 5.60 Å that are opposed in this order have a mean cosine of −0.42.", "In a classical Monte Carlo (UppASD) the cooled state orders at 12 K, against 24 K in mean field. Since that state isn't the collinear order that was calculated, neither of its temperatures is given as a value."]}, "run_times": {"this_property": ["r²SCAN+U single point, 13 runs (spin-polarised): from 13 s (24 atoms, 54 k-points) to 57 s (24 atoms, 42 k-points) on 4 vCPUs, summing to 6.3 min.", "r²SCAN+U single point, 2 runs (24 atoms, 45 k-points, spin-polarised): 6 s each on 16 vCPUs (AMD EPYC).", "UppASD, classical Heisenberg Monte Carlo temperature scan with the model's ground state (4 spins and 44 couplings per cell, supercells of some thousands of spins): 62 s on 16 vCPUs (AMD EPYC).", "Together these used 45 vCPU-minutes."]}}